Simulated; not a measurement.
{"formula": "TiVO3", "space_group": "R-3", "property": "infrared spectrum", "method": {"name": "PBEsol+U (U = 2.4 eV on V), from the harmonic vibrations at Γ and the Born charges", "program": "dft", "known_error": "In our tests of r²SCAN on 200 measured infrared and Raman lines of 41 crystals, half of the frequencies were within 1.6% and nine in ten within 7%, soft ones worst, but no intensity was compared with a measurement; none of those tests was in PBEsol+U."}, "notes": ["By symmetry, the optical modes are 5Ag + 5Eg, seen in Raman spectra alone; and 4Au + 4Eu, seen in infrared spectra alone.", "The lines are at their harmonic, transverse frequencies. Stability away from Γ wasn't calculated. Only some are described one by one, mostly the strongest. Intensities are areas, averaged over directions and for a mole of the formula as it's written. A relative one has the largest as 100, and is null where symmetry forbids the line. Brackets give the direction of the field that is absorbed. Only the main shares of the kinetic energy are given. A line with no motion named may still stretch bonds.", "The remaining notes are on the crystal's structure and ground state.", "In our tests on oxides, the gap in r²SCAN with a U missed measured ones by 0.5 eV on average, and was about as often too wide as too narrow.", "r²SCAN+U can choose the wrong magnetic order, or give one to a crystal that really has none."], "values": {"infrared_active_lines": 8, "strongest_line_cm-1": 566, "its_intensity_km_per_mol": 1941, "total_intensity_km_per_mol": 6416, "highest_polar_longitudinal_frequency_cm-1": 675, "lines": [{"frequency_cm-1": 202, "symmetry": "Ag", "relative_intensity": null, "raman_active": true, "kinetic_energy": "Ti 93%"}, {"frequency_cm-1": 258, "symmetry": "Eu (⊥ c)", "relative_intensity": 35, "raman_active": false, "kinetic_energy": "Ti 56%, V 37%"}, {"frequency_cm-1": 328, "symmetry": "Eu (⊥ c)", "relative_intensity": 60, "raman_active": false, "kinetic_energy": "O 85%"}, {"frequency_cm-1": 330, "symmetry": "Au (∥ c)", "relative_intensity": 10, "raman_active": false, "kinetic_energy": "O 87%"}, {"frequency_cm-1": 418, "symmetry": "Eu (⊥ c)", "relative_intensity": 47, "raman_active": false, "kinetic_energy": "O 84%"}, {"frequency_cm-1": 468, "symmetry": "Au (∥ c)", "relative_intensity": 50, "raman_active": false, "kinetic_energy": "O 77%, Ti 23%", "motion": "stretches Ti–O"}, {"frequency_cm-1": 566, "symmetry": "Eu (⊥ c)", "relative_intensity": 100, "raman_active": false, "kinetic_energy": "O 92%", "motion": "stretches Ti–O"}, {"frequency_cm-1": 619, "symmetry": "Au (∥ c)", "relative_intensity": 27, "raman_active": false, "kinetic_energy": "O 96%", "motion": "stretches Ti–O"}], "all_absorbing_lines_cm-1": [258, 328, 330, 366, 418, 468, 566, 619], "their_relative_intensities": [35, 60, 10, 2, 47, 50, 100, 27]}, "structure": {"cell": {"a": 5.081, "c": 14.08}, "sites": [["Ti", "6c", 0, 0, 0.1466], ["V", "6c", 0, 0, 0.3465], ["O", "18f", 0.0177, 0.3162, 0.7542]], "relaxed_in": "r²SCAN+U (U = 1.4 eV on Ti and 1 eV on V)", "starting_structure": "a calculated one from the Materials Project"}, "ground_state": {"method": "r²SCAN+U", "program": "dft", "energy_above_hull_meV_per_atom": 0, "magnetic_order": "antiferromagnetic"}, "notes_on_the_results": {"notes": ["Perturbation theory here doesn't take r²SCAN+U with spin, so the crystal was relaxed again in PBEsol+U, with a U of 2.4 eV on V. These results are for that crystal, and the structure that is given is the one from which it began. The new cell is 1.8% smaller, and its gap on the k-mesh is 0.85 eV.", "The Born charges, as means over directions and each element's atoms, are 6.07 for Ti, 1.43 for V and −2.50 for O."]}, "run_times": {"this_property": ["PBEsol+U single point (20 atoms, 49 k-points, spin-polarised): 24 s on 4 vCPUs (Intel Xeon).", "PBEsol+U single point, 2 runs (20 atoms, spin-polarised): 15 s (256 k-points) and 33 s (242 k-points) on 16 vCPUs (Intel Xeon).", "PBEsol+U relaxation (20 atoms, 100 k-points, spin-polarised, 6 steps): 18 s on 16 vCPUs (AMD EPYC).", "PBEsol+U single point with band energies, 2 runs (20 atoms, 242 k-points, spin-polarised): 14 s (bands at 41 k-points) and 53 s (bands at 119 k-points) on 16 vCPUs.", "PBEsol+U DFPT Γ-point phonons, permittivity and Born charges with their ground state (20 atoms, 108 k-points, 256-point k-mesh for the field's response in a reduced basis, spin-polarised): 24 min on 16 vCPUs (AMD EPYC).", "Together these used 7.0 vCPU-hours."]}}